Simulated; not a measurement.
{"formula": "NaEuGeO4", "space_group": "Pnma", "property": "refractive index and optical absorption", "method": {"name": "r²SCAN by independent particles, moved to HSE06's gap, without excitons, local fields, phonons or spin–orbit coupling", "program": "dft", "known_error": "We have no test on magnets, and in our tests on 54 other crystals with direct gaps over 1.2 eV, it missed the refractive index measured below the gap by 3% on average."}, "notes": ["Spin–orbit coupling, which is left out, splits a partly filled f shell, and may change the gap and this spectrum markedly.", "The onsets share the error of HSE06's gap. We have no test on trivalent europium, whose empty 4f level may set the gap, and in our tests on three chalcogenides of divalent europium, whose gaps start from 4f levels, HSE06 was 1 to 1.5 eV narrower than the measured gap.", "The remaining notes are on the crystal's structure and ground state.", "r²SCAN puts Eu's filled 4f levels too high, which narrows the gap of a compound of divalent Eu or closes it, and its volume can be 5% too small. It also binds trivalent Eu too weakly, by about 0.6 eV for each Eu atom beyond its usual error, in our test against measurement.", "Beside the open 4f shell of trivalent Ce, Eu or Yb, the gap in r²SCAN usually opens at the 4f levels, and was 4 to 8 times too narrow in our tests on five oxides.", "r²SCAN can choose the wrong magnetic order, or give one to a crystal that really has none."], "caution": "Some of these results are doubtful; see the notes after them.", "structure": {"cell": {"a": 11.533, "b": 6.612, "c": 5.262}, "sites": [["Na", "4a", 0, 0, 0], ["Eu", "4c", 0.2222, 0.25, 0.4916], ["Ge", "4c", 0.4064, 0.25, 0.9383], ["O", "4c", 0.0475, 0.25, 0.6837], ["O", "4c", 0.3953, 0.25, 0.2671], ["O", "8d", 0.1677, 0.5454, 0.2889]], "relaxed_in": "r²SCAN", "starting_structure": "a calculated one from the Materials Project"}, "values": {"refractive_index_at_long_wavelengths": 1.72, "electronic_permittivity": 2.97, "refractive_index_at_589_nm": 1.76, "refractive_index_at_589_nm_by_polarisation": {"along a": 1.79, "along b": 1.75, "along c": 1.73}, "birefringence_at_long_wavelengths": 0.045, "birefringence_at_589_nm": 0.053, "abbe_number": 28, "onset_of_direct_absorption_at_1_per_μm_eV": 3.68, "onset_above_band_gap_eV": 0.13, "onset_of_direct_absorption_at_10_per_μm_eV": 3.74, "direct_absorption_at_589_nm_per_μm": 0, "efficiency_of_an_ideal_solar_cell_0.5_μm_thick_by_direct_absorption_percent": 0.7}, "ground_state": {"method": "r²SCAN", "program": "dft", "energy_above_hull_meV_per_atom": 0, "magnetic_order": "ferromagnetic"}, "notes_on_the_results": {"notes": ["Every transition is moved up by 3.04 eV, which makes the least direct gap 3.55 eV, as in HSE06. That is also its band gap.", "The transition across r²SCAN's least direct gap, at Γ, is forbidden or nearly so: its Kane energy 2|p|²/m is under 0.01 eV. No transition at that point up to 3.0 eV higher has a mean Kane energy of 1 eV.", "The polarisations' onsets lie close together: their spread, from where one reaches 1 per μm to where all do, is 0.06 eV.", "Up to 11 eV, the mean ε₂, smoothed by 0.1 eV, has peaks of 1.2 at 3.8 eV, 0.86 at 4.7 eV and 0.88 at 5.5 eV.", "The shift exceeds the gap that it corrects, so the strength of the absorption near the edge is uncertain. Where that absorption is strong, the index is uncertain too, even at long wavelengths. In a magnet one shift for all transitions is crude, and those within an ion's own shell, which colour many such crystals, are missing. r²SCAN misplaces the f levels of Eu, so the transitions from or to them are unreliable.", "The remaining notes are on the crystal's structure and ground state.", "Its Eu has a moment of about 6 μB, which marks it as trivalent, or nearly so. The real trivalent ion has no moment in its ground state, since its orbital moment, which is left out here, cancels its spin. r²SCAN also puts its one empty majority-spin 4f level at or just above the Fermi level, which closes any real gap or makes it far too narrow."]}, "run_times": {"this_property": ["HSE06 single point with band energies (28 atoms, 16 k-points, bands at 5 k-points, spin-polarised): 69 s on 16 vCPUs (AMD EPYC).", "r²SCAN single point with independent-particle optics (28 atoms, 128 k-points, 274 bands, k·p interpolation between the k-points, spin-polarised): 2.4 min on 16 vCPUs (AMD EPYC).", "r²SCAN single point with independent-particle optics (28 atoms, 128 k-points, 1 k-point for the optics, 85 empty bands, spin-polarised): 2.2 min on 16 vCPUs (AMD EPYC).", "Together these used 92 vCPU-minutes."]}}